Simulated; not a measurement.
{"formula": "Ti3Fe2Ru", "space_group": "P4/mmm", "property": "a calculation that gave no result", "of": {"calculation": "the spins' linear response", "settings": {"transition": "Néel", "functional": "r2SCAN"}}, "method": {"name": "the spins' linear response, for the crystal as relaxed in r²SCAN", "program": "dft"}, "notes": ["The remaining notes are on the crystal's structure and ground state.", "r²SCAN puts the magnetic metals Cr, Fe and Co too low in energy beside many of their compounds, so one that has been made can seem unstable, most of all where that element is among its competing phases.", "r²SCAN can give a metal moments that are too large, or that the real one lacks, and can choose the wrong order."], "caution": "The crystal's structure or ground state is in some doubt; see the notes after the results.", "structure": {"cell": {"a": 3.005, "c": 8.941}, "sites": [["Ti", "1a", 0, 0, 0], ["Ti", "2g", 0, 0, 0.3263], ["Fe", "2h", 0.5, 0.5, 0.164], ["Ru", "1d", 0.5, 0.5, 0.5]], "relaxed_in": "r²SCAN", "starting_structure": "a calculated one from the Alexandria database"}, "ground_state": {"method": "r²SCAN", "program": "dft", "energy_above_hull_meV_per_atom": 15, "magnetic_order": "antiferromagnetic", "kind_of_order_is_decided_in_this_method": false}, "notes_on_the_results": {"notes": ["The calculation in r²SCAN gave no ordering temperature. On the response's finer mesh some of its spins lose over half of their moment, which makes it another magnetic state, so there are no values.", "The remaining notes are on the crystal's structure and ground state.", "The magnetic order is undecided, since the lowest states are too close to rank with confidence."]}, "run_times": {"this_calculation": ["r²SCAN single point (12 atoms, 98 k-points, spin-polarised, light settings): 20 s on 4 vCPUs (AMD EPYC).", "r²SCAN single point with exchange couplings (12 atoms, 768 k-points, spin-polarised): 35 min on 16 vCPUs (AMD EPYC).", "Together these used 9.4 vCPU-hours."]}}